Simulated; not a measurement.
{"formula": "Rb3Sc2TiSe6", "space_group": "C2/m", "property": "magnetic ground state among collinear orders", "method": {"name": "r²SCAN+rVV10", "program": "dft", "known_error": "On insulators without a U in our tests, it told rightly whether a magnet has a net moment or is an antiferromagnet in 124 of 135, missed measured ordered moments by 0.4 μB on average, and gave an order to 9 of 22 that really have none. Its competing phases and elements may have used any of our builds. Put on one zero, their energies agreed within 0.13 meV per atom in nine of ten, but about one magnetic run in fifty ended in another state."}, "notes": ["The moments are spins alone, and a site's is that within a sphere whose radius is about 0.4 of its atom's shortest bond.", "Without a U, the gap in r²SCAN+rVV10 of a compound with moments on an open d shell can be several times too narrow."], "caution": "Some of these results are doubtful; see the notes after them.", "values": {"magnetic_order": "ferromagnetic", "kind_of_order_is_decided_in_this_method": false, "net_moment_μB_per_formula_unit": 1.0, "magnetisation_T": 0.037, "site_moments_μB": {"Ti": 0.84}, "list_of_orders": [{"order": "parallel spins", "energy_meV_per_magnetic_atom": 0}, {"order": "spins opposed in none of the Ti–Ti pairs at 6.85 Å, none at 6.87 Å and all at 8.16 Å", "energy_meV_per_magnetic_atom": 0.0}, {"order": "spins opposed in half of the Ti–Ti pairs at 6.85 Å, none at 6.87 Å and none at 8.16 Å", "energy_meV_per_magnetic_atom": 0.4}, {"order": "spins opposed in half of the Ti–Ti pairs at 6.85 Å, all at 6.87 Å and none at 8.16 Å", "energy_meV_per_magnetic_atom": 1.4}, {"order": "spins opposed in all of the Ti–Ti pairs at 6.85 Å, none at 6.87 Å and none at 8.16 Å", "energy_meV_per_magnetic_atom": 17.4}]}, "structure": {"cell": {"a": 6.873, "b": 11.859, "c": 8.157, "beta": 106.37}, "sites": [["Rb", "2a", 0, 0, 0], ["Rb", "4g", 0, 0.3313, 0], ["Sc", "4h", 0, 0.165, 0.5], ["Ti", "2d", 0, 0.5, 0.5], ["Se", "4i", 0.2344, 0, 0.6884], ["Se", "8j", 0.2243, 0.3365, 0.685]], "relaxed_in": "r²SCAN+rVV10", "starting_structure": "a calculated one from the Alexandria database"}, "ground_state": {"method": "r²SCAN+rVV10", "program": "dft", "energy_above_hull_meV_per_atom": 23}, "notes_on_the_results": {"notes": ["By their coarse meshes of k-points, the list's energies can be several meV off.", "The magnetic order is undecided, since the lowest states are too close to rank with confidence. One of them has opposed spins and no net moment, and the values are for another.", "This is the lowest state found from eight collinear starts. The list's distances and energies, per Ti, are from rougher runs with fewer k-points, on the structure relaxed from parallel spins. With the full k-points, and relaxed only where that promised a gain, the best other state lies 0.1 meV per Ti higher. In the rougher runs, an opposed order at +0.4 meV per Ti has a gap in r²SCAN+rVV10 that is 0.10 eV wider than parallel spins'. The list leaves out further states, from +1.5 up."]}}